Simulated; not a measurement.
{"formula": "Ba4Sn3O10", "space_group": "I4/mmm", "property": "point defect", "of": {"defect": "Sb on Sn's site", "site": ["Sn", "4e", 0, 0, 0.1387]}, "method": {"name": "r²SCAN supercell at one k-point, searched from several starting structures in PBEsol, relaxed in VASP, given its energies by single points in our DFT code, corrected for its size, and set against HSE06's band edges", "program": "VASP 6.6.1 for the supercells' structures, with our DFT code for their energies, our DFT code for the band edges and the permittivity, and pydefect 0.10.1 for the correction", "known_error": "Twenty donors' levels were 0.15 eV from measured ones on average, but the seven deeper than 0.1 eV were 0.4 off and the worst 1.4; formation energies were 0.5 eV off for Schottky and Frenkel pairs, nearly all in halides, and a like calculation of neutral oxygen vacancies was 0.8 eV off. All those tests but the oxygen vacancies' had VASP's energies for the supercells, and not our DFT code's. The cells weren't relaxed again in our DFT code, which would usually change the energies only slightly."}, "notes": ["Charges from +1 to −1 were calculated, in a supercell of 85 atoms whose images lie 9.3 Å apart. There, at one mean-value k-point, away from Γ, VASP relaxed eleven defect structures with PBEsol, and then, with r²SCAN, the best at each charge that the defect held. A relaxation stops, often at its first step in the second functional, once it is predicted to gain under 4 meV more in the first or 8 meV in the second, and that gain is counted. One that runs out of steps may have up to 50 meV left. The size correction (after Kumagai and Oba) uses a static permittivity of 14.9 to 18.6 by axis. Of two sites it is on the one that is lowest at a charge of +1, by 0.13 eV in PBEsol. Its other charges were started only there, and on another site its levels may differ.", "The remaining notes are on the crystal's structure and ground state.", "The gap of an oxide of Zn, Cd, In or tetravalent Sn in r²SCAN is often half the real one."], "caution": "Some of these results are doubtful; see the notes after them.", "structure": {"cell": {"a": 4.143, "c": 29.83}, "sites": [["Ba", "4e", 0, 0, 0.2969], ["Ba", "4e", 0, 0, 0.4313], ["Sn", "2a", 0, 0, 0], ["Sn", "4e", 0, 0, 0.1387], ["O", "4c", 0, 0.5, 0], ["O", "4e", 0, 0, 0.0692], ["O", "4e", 0, 0, 0.2078], ["O", "8g", 0, 0.5, 0.1379]], "relaxed_in": "r²SCAN", "starting_structure": "a calculated one from the Alexandria database"}, "values": {"host_band_gap_eV": 3.13, "stable_charges": [1, 0], "further_charges_may_be_stable": true, "transition_levels": [{"charges": "+1/0", "above_valence_band_eV": 3.11, "below_conduction_band_eV": 0.01, "kind": "shallow donor"}], "formation_energy_with_fermi_level_at_valence_band_top_eV": {"+1": -2.88, "0": 0.23}, "formation_energy_with_fermi_level_in_mid_gap_eV": -1.32, "growth_for_these_energies": {"favours_the_defect": "most", "chemical_potentials_from_elements_at_0_K_eV": {"Sb": -0.65, "Sn": -1.52}, "in_equilibrium_with": ["solid BaSnO₃ from the Materials Project", "solid Ba₄Sb₂O₉ (structure by analogy)", "solid Ba₂Sb₂O₅ from the Materials Project"]}}, "ground_state": {"method": "r²SCAN", "program": "our DFT code", "energy_above_hull_meV_per_atom": 0, "magnetic_order": "none"}, "notes_on_the_results": {"notes": ["Aligned by the mean electrostatic potential, HSE06's valence-band top lies 0.82 eV below r²SCAN's, and its conduction-band bottom 0.14 eV above r²SCAN's, whose gap is 2.17 eV with the supercell's settings. These values leave out spin–orbit coupling, which hardly changes the ground state's gap. Unless it is said below, a deep level stays put while those edges move, so its depth changes by that edge's shift.", "The formation energies and levels are from single points in our DFT code with r²SCAN, at the same k-point, on the structures that VASP relaxed: the perfect cell's and the defect's at a charge of +1. The elements' energies are our DFT code's too, as the chemical potentials are. The structures, the spins, the orbitals that decide which states count and the band masses are VASP's. So are r²SCAN's own gap and band edges above.", "The level (+1/0) is shallow: no deeper state of its electron was found by a search that began in PBEsol, and a hydrogen-like model with a calculated band mass of 0.34 free-electron masses binds it by roughly 0.015 eV.", "At a charge of +1, it has 6 O at 2.00 Å, where Sn had 6 O at 2.07 Å.", "At a charge of −1 the extra electrons spread widely from each of the search's usual starting structures that settled in PBEsol, whose conduction band lies too low. So four distorted starting structures were relaxed again at a k-point where that band lies 1.40 eV higher. None gave a settled structure with those electrons localised in the gap. A DX centre isn't ruled out.", "O₂ is taken as no richer than at 1000 K and 1 bar, and all else is at 0 K. With the Fermi level less than 2.88 eV above the valence-band top its energy is below zero, so it would form until it had pushed the Fermi level back.", "Only the nearest neighbours are listed, so longer bonds may be left out. HSE06 often makes so wide a gap too narrow, by a few tenths of an eV or, in the widest, by over 2 eV, so levels may lie further from one edge or both than is given, and one just inside the true gap may be missed. The edges' error also passes into the formation energies of charged states, and of those with a shallow or localised carrier."]}, "run_times": {"this_property": ["Our DFT code, r²SCAN single point, 3 runs: from 8 s (17 atoms, 49 k-points) to 30 s (85 atoms, 1 k-point, charged cell) on 4 vCPUs, summing to 67 s.", "Our DFT code, HSE06 single point with band energies (17 atoms, 49 k-points, bands at 2 k-points): 71 s on 16 vCPUs (AMD EPYC).", "Our DFT code, r²SCAN single point with band energies (17 atoms, 81 k-points, bands at 4 k-points): 13 s on 4 vCPUs (AMD EPYC).", "Our DFT code, r²SCAN DFPT Γ-point phonons, permittivity and Born charges with their ground state (17 atoms, 81 k-points, further k-points of its own for the field's response): 46 s on 16 vCPUs (AMD EPYC).", "pydefect, finite-size charge corrections, 12 runs: 2 to 3 s each on 4 vCPUs (AMD EPYC), summing to 26 s.", "Its runs, timed or not, include those on the perfect crystal, and any on an element, but not those behind its hull of competing phases."]}}